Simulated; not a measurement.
{"formula": "Hg2PuF4", "space_group": "C2/m", "property": "electric field gradients and quadrupole couplings", "method": {"name": "r²SCAN+U (U = 1 eV on Pu)", "program": "dft", "known_error": "These runs use the DFT code's usual PAW data, as the ground state did."}, "notes": ["The gradients are for atoms at rest. Vzz is the tensor's principal value of largest size. A coupling is the size of eQVzz/h, for the isotope's tabulated quadrupole moment Q (Stone, IAEA, INDC(NDS)-0833, 2021). A site's number counts its element's sites in the structure's order.", "Spin–orbit coupling is left out, which can move the gradients at and beside Hg and Pu. In our tests it moved some heavy elements' by next to nothing, and Bi's in Bi₂Se₃ by over half.", "We haven't compared a gradient at Hg with measurement, so the known error doesn't cover it.", "The gradients are those of the magnetic state, whose order, uneven filling of the orbitals or slight distortion can give a site a gradient or an asymmetry that the structure's symmetry forbids. Where it makes a site's atoms differ, the largest is given. An NQR line leaves out the hyperfine field of that order, which would split it.", "The remaining notes are on the crystal's structure and ground state.", "The ground state's moments on plutonium are the spins alone, without the orbital moments that spin–orbit coupling brings. The real moments on plutonium, and their order, may be quite different, and in many such metals they vanish.", "r²SCAN+U can choose the wrong magnetic order, or give one to a crystal that really has none."], "caution": "Some of these results are doubtful; see the notes after them.", "values": {"sites": {"Hg": {"Vzz_1e21_V_per_m2": -20.2, "asymmetry": 0.72, "Vzz_axis": "along b (towards a neighbouring Hg)", "isotope": "201Hg", "quadrupole_coupling_size_MHz": 189, "highest_NQR_line_MHz": 102}, "Pu": {"Vzz_1e21_V_per_m2": null}, "F1": {"Vzz_1e21_V_per_m2": 5.06, "asymmetry": 0.09}, "F2": {"Vzz_1e21_V_per_m2": 3.2, "asymmetry": 0.23}}}, "structure": {"cell": {"a": 7.053, "b": 5.668, "c": 8.419, "beta": 91.98}, "sites": [["Hg", "4i", 0.28, 0, 0.5014], ["Pu", "2a", 0, 0, 0], ["F", "4e", 0.25, 0.25, 0], ["F", "4i", 0.014, 0, 0.7455]], "relaxed_in": "r²SCAN+U (U = 1 eV on Pu)", "starting_structure": "a calculated one from the Alexandria database"}, "ground_state": {"method": "r²SCAN+U", "program": "dft", "energy_above_hull_meV_per_atom": 144, "magnetic_order": "ferromagnetic", "kind_of_order_is_decided_in_this_method": false}, "notes_on_the_results": {"notes": ["In 10²¹ V/m², Vzz comes out as +50.4 (asymmetry 0.59) at Pu. That isn't given as a value, since the f shell may be partly filled, and this calculation can't be relied on for which of its orbitals are filled.", "At F1 and F2, a coarser mesh of k-points may change the gradient by up to a quarter, or by 0.04 × 10²¹ V/m² where it is small.", "The remaining notes are on the crystal's structure and ground state.", "The crystal's relaxation moved far from the starting structure.", "The crystal's relaxation began in space group I4/mmm with 7 atoms in the primitive cell, and didn't keep that symmetry.", "The magnetic order is undecided, since the lowest states are too close to rank with confidence.", "The electrons with a U may settle in several states, and this is the lowest that a search found in this cell. An order of f orbitals can distort a crystal far more here than it really does.", "The crystal comes out as a metal with its U, which suits insulators: a U favours moments, and an order of charges or orbitals that would open a gap can be missed."]}, "run_times": {"this_property": ["r²SCAN+U single point with electric field gradients (7 atoms, 2,376 k-points, spin-polarised): 3.4 min on 16 vCPUs (Intel Xeon).", "r²SCAN+U single point with electric field gradients on a coarser k-mesh as a check (7 atoms, 1,152 k-points, spin-polarised): 2.3 min on 16 vCPUs (Intel Xeon).", "Together these used 91 vCPU-minutes."]}}